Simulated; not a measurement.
{"formula": "C14H16F2O2", "space_group": "P-1", "property": "electric field gradients and quadrupole couplings", "method": {"name": "r²SCAN+rVV10", "program": "dft", "known_error": "In our tests on 74 crystals, 83 quadrupole couplings of various elements lay typically 10% from the measured ones, and within 25% four times in five, though small ones can be far off."}, "notes": ["The gradients are for atoms at rest. Vzz is the tensor's principal value of largest size. A coupling is the size of eQVzz/h, for the isotope's tabulated quadrupole moment Q (Stone, IAEA, INDC(NDS)-0833, 2021). A site's number counts its element's sites in the structure's order.", "Our tests had no ²H. Where water or a CH₃, NH₃ or NH₄ group turns, a measured coupling is an average, and can be far smaller.", "The remaining notes are on the crystal's structure and ground state.", "In a crystal of molecules, the gap in r²SCAN+rVV10 was typically 35 to 45% narrower than by G₀W₀ in our tests."], "caution": "Some of these results are doubtful; see the notes after them.", "values": {"sites": {"C1": {"Vzz_1e21_V_per_m2": 2.94, "asymmetry": 0.09}, "C2": {"Vzz_1e21_V_per_m2": 3.11, "asymmetry": 0.13}, "C3": {"Vzz_1e21_V_per_m2": 3.12, "asymmetry": 0.04}, "C4": {"Vzz_1e21_V_per_m2": 2.69, "asymmetry": 0.41}, "C5": {"Vzz_1e21_V_per_m2": 4.04, "asymmetry": 0.21}, "C6": {"Vzz_1e21_V_per_m2": 3.14, "asymmetry": 0.31}, "C7": {"Vzz_1e21_V_per_m2": 3.02, "asymmetry": 0.53}, "C8": {"Vzz_1e21_V_per_m2": 3.06, "asymmetry": 0.14}, "C9": {"Vzz_1e21_V_per_m2": 2.73, "asymmetry": 0.13}, "C10": {"Vzz_1e21_V_per_m2": -5.59, "asymmetry": 0.69}, "C11": {"Vzz_1e21_V_per_m2": 1.05, "asymmetry": 0.08}, "C12": {"Vzz_1e21_V_per_m2": 2.12, "asymmetry": 0.86}, "C13": {"Vzz_1e21_V_per_m2": 3.76, "asymmetry": 0.21}, "C14": {"Vzz_1e21_V_per_m2": -0.67, "asymmetry": 0.76}, "H1": {"Vzz_1e21_V_per_m2": 2.62, "asymmetry": 0.07, "isotope": "2H", "quadrupole_coupling_size_MHz": 0.181, "highest_NQR_line_MHz": 0.139}, "H2": {"Vzz_1e21_V_per_m2": 2.57, "asymmetry": 0.09, "isotope": "2H", "quadrupole_coupling_size_MHz": 0.178, "highest_NQR_line_MHz": 0.137}, "H3": {"Vzz_1e21_V_per_m2": 2.57, "asymmetry": 0.05, "isotope": "2H", "quadrupole_coupling_size_MHz": 0.178, "highest_NQR_line_MHz": 0.136}, "H4": {"Vzz_1e21_V_per_m2": 2.77, "asymmetry": 0.07, "isotope": "2H", "quadrupole_coupling_size_MHz": 0.191, "highest_NQR_line_MHz": 0.147}, "H5": {"Vzz_1e21_V_per_m2": 2.88, "asymmetry": 0.06, "isotope": "2H", "quadrupole_coupling_size_MHz": 0.199, "highest_NQR_line_MHz": 0.152}, "H6": {"Vzz_1e21_V_per_m2": 2.89, "asymmetry": 0.05, "isotope": "2H", "quadrupole_coupling_size_MHz": 0.2, "highest_NQR_line_MHz": 0.153}, "H7": {"Vzz_1e21_V_per_m2": 2.82, "asymmetry": 0.06, "isotope": "2H", "quadrupole_coupling_size_MHz": 0.195, "highest_NQR_line_MHz": 0.149}, "H8": {"Vzz_1e21_V_per_m2": 2.81, "asymmetry": 0.04, "isotope": "2H", "quadrupole_coupling_size_MHz": 0.194, "highest_NQR_line_MHz": 0.147}, "H9": {"Vzz_1e21_V_per_m2": 2.89, "asymmetry": 0.07, "isotope": "2H", "quadrupole_coupling_size_MHz": 0.2, "highest_NQR_line_MHz": 0.153}, "H10": {"Vzz_1e21_V_per_m2": 2.78, "asymmetry": 0.04, "isotope": "2H", "quadrupole_coupling_size_MHz": 0.192, "highest_NQR_line_MHz": 0.146}, "H11": {"Vzz_1e21_V_per_m2": 2.54, "asymmetry": 0.06, "isotope": "2H", "quadrupole_coupling_size_MHz": 0.176, "highest_NQR_line_MHz": 0.134}, "H12": {"Vzz_1e21_V_per_m2": 3.51, "asymmetry": 0.16, "isotope": "2H", "quadrupole_coupling_size_MHz": 0.242, "highest_NQR_line_MHz": 0.191}, "H13": {"Vzz_1e21_V_per_m2": 2.89, "asymmetry": 0.06, "isotope": "2H", "quadrupole_coupling_size_MHz": 0.2, "highest_NQR_line_MHz": 0.153}, "H14": {"Vzz_1e21_V_per_m2": 2.62, "asymmetry": 0.01, "isotope": "2H", "quadrupole_coupling_size_MHz": 0.181, "highest_NQR_line_MHz": 0.136}, "H15": {"Vzz_1e21_V_per_m2": 2.88, "asymmetry": 0.06, "isotope": "2H", "quadrupole_coupling_size_MHz": 0.199, "highest_NQR_line_MHz": 0.152}, "H16": {"Vzz_1e21_V_per_m2": 2.8, "asymmetry": 0.03, "isotope": "2H", "quadrupole_coupling_size_MHz": 0.194, "highest_NQR_line_MHz": 0.147}, "O1": {"Vzz_1e21_V_per_m2": 16.6, "asymmetry": 0.97, "isotope": "17O", "quadrupole_coupling_size_MHz": 10.3, "highest_NQR_line_MHz": 2.73}, "O2": {"Vzz_1e21_V_per_m2": -19.0, "asymmetry": 0.85, "Vzz_axis": "at 90° to its shortest bond (to C)", "isotope": "17O", "quadrupole_coupling_size_MHz": 11.8, "highest_NQR_line_MHz": 3.19}, "F1": {"Vzz_1e21_V_per_m2": 27.1, "asymmetry": 0.09}, "F2": {"Vzz_1e21_V_per_m2": 26.8, "asymmetry": 0.11}}}, "structure": {"cell": {"a": 6.243, "b": 8.544, "c": 12.369, "alpha": 67.03, "beta": 79.58, "gamma": 76.34}, "sites": [["C", "2i", 0.012, 0.0356, 0.1887], ["C", "2i", 0.0262, 0.891, 0.2924], ["C", "2i", 0.1343, 0.2127, 0.6711], ["C", "2i", 0.1619, 0.9226, 0.8803], ["C", "2i", 0.1656, 0.7706, -0.0057], ["C", "2i", 0.2634, 0.4738, 0.2058], ["C", "2i", 0.2795, 0.623, 0.761], ["C", "2i", 0.3092, 0.1703, 0.7389], ["C", "2i", 0.3229, 1.0265, 0.8435], ["C", "2i", 0.3357, 0.3686, 0.3292], ["C", "2i", 0.3475, 0.8023, 0.5468], ["C", "2i", 0.3477, 0.4728, 0.8451], ["C", "2i", 0.4138, 0.6079, 0.1423], ["C", "2i", 0.43, 0.7326, 0.6689], ["H", "2i", 0.0769, 0.6771, 0.9899], ["H", "2i", 0.0822, 0.8138, 0.0666], ["H", "2i", 0.0918, 0.5385, 0.2175], ["H", "2i", 0.1337, 0.1191, 0.1624], ["H", "2i", 0.1245, 0.3246, 0.5899], ["H", "2i", 0.1611, 0.8607, 0.3456], ["H", "2i", 0.1037, 0.6734, 0.756], ["H", "2i", 0.1856, 0.8854, 0.5477], ["H", "2i", 0.2289, 0.4001, 0.9085], ["H", "2i", 0.331, 0.6962, 0.5223], ["H", "2i", 0.3642, 0.7092, 0.1807], ["H", "2i", 0.4039, 0.3584, 0.0929], ["H", "2i", 0.435, 0.2505, 0.7096], ["H", "2i", 0.435, 0.8425, 0.6929], ["H", "2i", 0.4598, 0.9933, 0.8961], ["H", "2i", 0.4611, 0.8777, 0.4799], ["O", "2i", 0.2669, 0.364, 0.1452], ["O", "2i", 0.388, 0.6889, 0.019], ["F", "2i", 0.1893, 0.2596, 0.3918], ["F", "2i", 0.3119, 0.4833, 0.3866]], "relaxed_in": "r²SCAN+rVV10", "starting_structure": "a measured one from the Crystallography Open Database"}, "ground_state": {"method": "r²SCAN+rVV10", "program": "dft", "energy_above_hull_meV_per_atom": 203, "magnetic_order": "none"}, "notes_on_the_results": {"notes": ["By Löwdin's projections, O1's p orbital along the axis of Vzz holds 1.31 electrons, and the two across it 1.80 each on average; O2's p orbital along the axis of Vzz holds 1.90 electrons, and the two across it 1.42 each on average. These counts move charge from anions to cations, so they compare only between sites with like neighbours, and to about 0.03 electron. In our tests such counts followed large changes of a gradient, but not always those of about 10%.", "Where the asymmetry is near 1, Vzz's sign and axis say little.", "The remaining notes are on the crystal's structure and ground state.", "Its volume ends 6% smaller than in the measured structure from which it began. The calculation leaves out thermal and zero-point expansion."]}, "run_times": {"this_property": ["r²SCAN+rVV10 single point with electric field gradients (68 atoms, 72 k-points): 43 s on 16 vCPUs (Intel Xeon).", "r²SCAN+rVV10 single point (68 atoms, 72 k-points): 52 s on 16 vCPUs (Intel Xeon).", "Together these used 25 vCPU-minutes."]}}